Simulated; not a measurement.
{"formula": "Cd3P2", "space_group": "P4_2/nmc", "property": "relaxed structure and ground state", "method": {"name": "r²SCANh", "program": "dft", "in_general": "The crystal is relaxed with density functional theory in a plane-wave PAW code, using r²SCANh, a hybrid of r²SCAN with a tenth of exact exchange, with spin. DFT starts from a learned potential's guess (PET-MAD or PET-OMat) where that lies near the starting structure, and from the starting structure too where the guess goes far. A few collinear magnetic orders are tried wherever a moment survives, and the relaxation keeps the starting symmetry unless such an order lowers it. All this is at 0 K, for perfectly ordered crystals, without zero-point energy, spin–orbit coupling, a Hubbard U or long-range dispersion forces. Here r²SCAN relaxes each crystal first and searches its magnetic orders. r²SCANh then relaxes it again on a coarser k-mesh, and its energy is corrected to the usual mesh by the change that r²SCAN shows between the two. That leaves an error of about 2 meV per atom in an insulator, and up to 20 in a metal. Where both functionals give a crystal no moments and a gap of over 0.15 eV, and r²SCAN shows that the coarser mesh displaces its structure, that is corrected in the same way.", "caveats": ["This is the tetragonal Cd₃P₂, of the Zn₃P₂ type. It has also been described as cubic."]}, "structure": {"origin_choice": 2, "cell": {"a": 8.777, "c": 12.32}, "sites": [["Cd", "8g", 0.25, 0.0401, 0.1326], ["Cd", "8g", 0.25, 0.5069, 0.4001], ["Cd", "8g", 0.25, 0.5355, 0.8511], ["P", "4c", 0.75, 0.25, 0.0074], ["P", "4d", 0.25, 0.25, 0.4906], ["P", "8f", 0.0076, 0.9924, 0.25]], "relaxed_in": "r²SCANh", "starting_structure": "a calculated one from the Materials Project", "before_relaxation": {"space_group": "P4_2/nmc", "origin_choice": 2, "cell": {"a": 8.803, "c": 12.35}, "sites": [["Cd", "8g", 0.25, 0.0389, 0.1323], ["Cd", "8g", 0.25, 0.5069, 0.4002], ["Cd", "8g", 0.25, 0.5353, 0.8505], ["P", "4c", 0.75, 0.25, 0.0078], ["P", "4d", 0.25, 0.25, 0.4909], ["P", "8f", 0.0075, 0.9925, 0.25]]}}, "values": {"volume_Å3_per_atom": 23.73, "density_g_per_cm3": 5.59, "formation_energy_eV_per_atom": -0.168, "band_gap_eV": 0.84, "least_direct_gap_eV": 0.84, "magnetic_order": "none"}, "notes_on_the_results": {"notes": ["Relaxed Cd₃P₂: space group P4_2/nmc, 40 atoms in the primitive cell, 23.73 Å³ per atom, 5.59 g/cm³", "Neighbours: Cd1 has 4 P (1 at 2.54, 2 at 2.61 and 1 at 3.08 Å) [CdP₄ tetrahedron, uneven bonds, angles 100 to 120°]. Cd2 has 4 P (1 at 2.51, 1 at 2.52 and 2 at 2.82 Å, the nearest two 122° apart) [CdP₄ tetrahedron, uneven bonds, angles 98 to 122°]. Cd3 has 4 P (1 at 2.57, 2 at 2.61 and 1 at 3.04 Å) [CdP₄ tetrahedron, uneven bonds, angles 99 to 120°]. P1 has 6 Cd (2 at 2.51, 2 at 2.57 and 2 at 3.08 Å). P2 has 6 Cd (2 at 2.52, 2 at 2.54 and 2 at 3.04 Å). P3 has 6 Cd (4 at 2.61 and 2 at 2.82 Å). The shortest Cd–Cd distance is 3.32 Å.", "Formation energy: −0.168 eV per atom, from hcp Cd (space group P6_3/mmc) and black P (space group Cmce; measured enthalpies usually start from red P or else from white P, which lies higher).", "Magnetism: no moments.", "r²SCAN had relaxed the crystal to 23.83 Å³ per atom.", "Band gap (r²SCANh): 0.84 eV, direct, at Γ. On this structure r²SCAN's gap is 0.40 eV, and direct."]}, "run_times": {"this_calculation": ["The learned potential PET-MAD, first guess at the structure, which DFT may not use (40 atoms): 13 s on 4 vCPUs (AMD EPYC).", "r²SCAN single point, 5 runs (40 atoms): from 14 s (18 k-points, spin-polarised) to 52 s (64 k-points) on 16 vCPUs, summing to 1.9 min.", "r²SCAN single point, 2 runs (40 atoms): 26 s (18 k-points, light settings) and 46 s (8 k-points) on 4 vCPUs (AMD EPYC).", "r²SCAN relaxation (40 atoms, 36 k-points, 4 steps): 18 s on 16 vCPUs (AMD EPYC).", "r²SCANh relaxation (40 atoms, 8 k-points, 4 steps): 79 s on 32 vCPUs (AMD EPYC).", "r²SCAN single point with band energies, 3 runs (40 atoms, 36 k-points): from 12 s (bands at 3 k-points) to 28 s (bands at 33 k-points) on 16 vCPUs (AMD EPYC), summing to 55 s.", "r²SCANh single point (40 atoms, 8 k-points): 23 s on 32 vCPUs (AMD EPYC).", "Together these used 1.8 vCPU-hours."]}}